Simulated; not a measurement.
{"formula": "Mn3Pd5", "space_group": "Cmmm", "property": "phonon spectrum", "method": {"name": "harmonic phonons by finite displacements in r²SCAN", "program": "The DFT code for the forces and phonopy 4.13 for the interpolation, with our own scripts for the force constants and sums", "known_error": "In our tests on crystals that r²SCAN makes magnetic metals, the highest optical frequency at Γ, without any longitudinal shift, was typically 4% from the measured one and at worst 19% (12 crystals), but it gave a stable ferromagnet (hcp Co) a large imaginary mode in two programs."}, "notes": ["The force constants are from frozen waves at 6 distinct wavevectors, on a superlattice that is at least 8 Å across.", "The electrons are smeared by 0.15 eV, which weakens any anomaly that comes from the Fermi surface.", "On a superlattice under 10 Å across the displacements may be off by 5% or more, since it has few of the long waves on which they rest.", "The sums over the modes are given whether or not the crystal survives to each temperature, and leave out anharmonicity, thermal expansion, the electrons' part and the spins' part.", "The forces are those of its calculated ferrimagnetic order at 0 K.", "The k-points can move a metal's low modes far: in our tests a denser mesh raised one by half in one metal, and made a large imaginary one real in another.", "An instability that the Fermi surface causes between the calculated wavevectors could be missed, as could a weak one to a uniform strain.", "The Debye temperature is that of a Debye spectrum with the same mean frequency, and can lie far from the usual one, which rests on the sound waves.", "The dispersion's lines are in the reciprocal axes of the conventional cell, and run from Γ up to the wave that doubles the primitive cell. A point with * is interpolated, which is least sure for the lowest branches, and can make a real mode imaginary. On a superlattice under 10 Å across, a low mode with * can be off by half or more, as one was in our test of HfVGe.", "Wavevectors q are in the reciprocal axes of the conventional cell.", "The remaining notes are on the crystal's structure and ground state.", "r²SCAN can give a metal moments that are too large, or that the real one lacks, and can choose the wrong order.", "r²SCAN's large moments on Mn made several metals' volumes over 5% too large in our tests."], "values": {"has_imaginary_modes": false, "highest_frequency_cm-1": 234, "optical_frequencies_at_gamma_cm-1": [76, 105, 108, 110, 133, 133, 136, 138, 141, 149, 162, 171, 182, 182, 191, 194, 200, 213, 215, 218, 225], "frequencies_at_zone_boundary_cm-1": {"q = (1/2, 1/2, 0)": [53, 58, 83, 87, 112, 122, 124, 134, 135, 140, 145, 153, 154, 157, 166, 179, 183, 190, 195, 198, 204, 212, 217, 218], "q = (0, 0, 1/2)": [71, 73, 89, 93, 95, 106, 107, 108, 110, 113, 115, 127, 141, 154, 176, 189, 189, 190, 191, 196, 216, 224, 230, 234], "q = (1, 0, 1/2)": [78, 88, 98, 110, 112, 120, 124, 127, 132, 132, 133, 161, 163, 170, 175, 183, 184, 186, 191, 198, 199, 205, 218, 222], "q = (1/2, 1/2, 1/2)": [88, 91, 98, 98, 99, 102, 110, 117, 118, 138, 139, 141, 146, 151, 170, 171, 193, 197, 202, 204, 204, 218, 223, 223], "q = (1, 0, 0)": [93, 95, 99, 104, 107, 121, 126, 130, 135, 140, 142, 164, 165, 168, 176, 176, 185, 190, 190, 192, 193, 194, 215, 219]}, "dispersion_cm-1": {"(ζ, 0, 0)": {"ζ = 0": [0, 0, 0, 76, 105, 108, 110, 133, 133, 136, 138, 141, 149, 162, 171, 182, 182, 191, 194, 200, 213, 215, 218, 225], "ζ = 1/4*": [34, 35, 50, 80, 98, 116, 122, 127, 132, 133, 142, 142, 153, 162, 172, 184, 184, 189, 193, 198, 211, 216, 216, 223], "ζ = 1/2*": [64, 65, 92, 94, 98, 114, 122, 127, 131, 139, 143, 150, 159, 162, 175, 181, 187, 188, 191, 195, 205, 210, 218, 218], "ζ = 3/4*": [86, 88, 101, 101, 109, 112, 126, 130, 134, 136, 148, 153, 166, 169, 174, 175, 188, 189, 190, 191, 197, 202, 215, 219], "ζ = 1": [93, 95, 99, 104, 107, 121, 126, 130, 135, 140, 142, 164, 165, 168, 176, 176, 185, 190, 190, 192, 193, 194, 215, 219]}, "(0, ζ, 0)": {"ζ = 0": [0, 0, 0, 76, 105, 108, 110, 133, 133, 136, 138, 141, 149, 162, 171, 182, 182, 191, 194, 200, 213, 215, 218, 225], "ζ = 1/4*": [29, 31, 47, 82, 103, 109, 121, 127, 132, 134, 139, 140, 157, 164, 171, 179, 186, 186, 196, 199, 211, 215, 216, 224], "ζ = 1/2*": [56, 61, 90, 98, 101, 114, 119, 128, 132, 135, 139, 143, 166, 169, 173, 176, 179, 190, 196, 198, 206, 208, 216, 220], "ζ = 3/4*": [80, 85, 99, 104, 115, 118, 124, 128, 130, 131, 145, 157, 162, 173, 174, 176, 183, 191, 193, 194, 197, 198, 216, 218], "ζ = 1": [93, 95, 99, 104, 107, 121, 126, 130, 135, 140, 142, 164, 165, 168, 176, 176, 185, 190, 190, 192, 193, 194, 215, 219]}, "(0, 0, ζ)": {"ζ = 0": [0, 0, 0, 76, 105, 108, 110, 133, 133, 136, 138, 141, 149, 162, 171, 182, 182, 191, 194, 200, 213, 215, 218, 225], "ζ = 1/8*": [29, 31, 47, 76, 100, 107, 107, 130, 131, 131, 136, 144, 144, 163, 170, 172, 178, 200, 200, 203, 213, 217, 218, 224], "ζ = 1/4*": [56, 60, 76, 86, 92, 101, 106, 119, 121, 125, 130, 136, 148, 149, 171, 175, 176, 203, 203, 209, 209, 219, 224, 225], "ζ = 3/8*": [73, 76, 80, 84, 93, 104, 110, 110, 116, 119, 126, 127, 133, 152, 176, 180, 184, 196, 198, 202, 214, 223, 228, 231], "ζ = 1/2": [71, 73, 89, 93, 95, 106, 107, 108, 110, 113, 115, 127, 141, 154, 176, 189, 189, 190, 191, 196, 216, 224, 230, 234]}}, "density_of_states": {"bin_width_cm-1": 20, "percent_of_modes": [0, 0, 1, 5, 10, 12, 16, 11, 10, 14, 15, 5]}, "mean_frequency_cm-1": 151, "mean_frequency_by_element_cm-1": {"Mn": 175, "Pd": 137}, "debye_temperature_of_the_mean_frequency_K": 290, "widest_gap_cm-1": 0, "zero_point_energy_meV_per_atom": 28.1, "vibrational_free_energy_meV_per_atom": {"50 K": 28, "100 K": 24, "200 K": 4, "298 K": -27, "600 K": -165, "1000 K": -409}, "vibrational_entropy_J_per_K_mol_atoms": {"50 K": 3.1, "100 K": 11.6, "200 K": 25.6, "298 K": 34.9, "600 K": 51.8, "1000 K": 64.5}, "isochoric_heat_capacity_J_per_K_mol_atoms": {"50 K": 7.5, "100 K": 17.0, "200 K": 22.5, "298 K": 23.8, "600 K": 24.6, "1000 K": 24.8}, "isochoric_specific_heat_at_298_K_J_per_g_K": 0.273, "mean_on_site_force_constant_N_per_m": {"Mn": 104, "Pd": 130}, "rms_displacement_along_one_axis_at_298_K_Å": {"Mn": 0.08, "Pd": 0.075}, "rms_displacement_along_one_axis_at_0_K_Å": {"Mn": 0.044, "Pd": 0.036}, "rms_displacement_by_axis_at_298_K_Å": {"Mn": {"a": 0.078, "b": 0.082, "c": 0.079}, "Pd": {"a": 0.078, "b": 0.073, "c": 0.074}}}, "structure": {"cell": {"a": 7.447, "b": 7.966, "c": 4.001}, "sites": [["Mn", "2a", 0, 0, 0], ["Mn", "4j", 0, 0.2669, 0.5], ["Pd", "2b", 0.5, 0, 0], ["Pd", "4e", 0.25, 0.25, 0], ["Pd", "4h", 0.2323, 0, 0.5]], "relaxed_in": "r²SCAN", "starting_structure": "a calculated one from the Materials Project"}, "ground_state": {"method": "r²SCAN", "program": "dft", "energy_above_hull_meV_per_atom": 2, "magnetic_order": "ferrimagnetic"}, "notes_on_the_results": {"notes": ["The zone's boundary is listed only where a wave doubles the cell. The softest mode there has 86% of its kinetic energy on Pd and 14% on Mn. Pd moves furthest.", "The spectrum has no gap wider than 6 cm⁻¹."]}, "run_times": {"this_property": ["r²SCAN single point, 40 runs (spin-polarised): from 16 s (8 atoms, 768 k-points) to 2.4 min (16 atoms, 384 k-points) on 16 vCPUs (AMD EPYC), summing to 61 min.", "phonopy, phonon spectrum and thermal properties from given force constants (8 atoms): 2 s on 4 vCPUs (AMD EPYC).", "phonopy, phonon density of states from given force constants (8 atoms): 2 s on 4 vCPUs (AMD EPYC).", "phonopy, phonon dispersion from given force constants (8 atoms): 2 s on 4 vCPUs (AMD EPYC).", "Together these used 16 vCPU-hours."]}}